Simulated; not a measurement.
{"formula": "Sr2AlVO6", "space_group": "Fm-3m", "property": "dielectric response", "method": {"name": "r²SCAN perturbation theory, at 0 K", "program": "dft", "known_error": "In our tests against measurements, in r²SCAN, electronic permittivities over 5, in transition metals' compounds, were typically 16% too high (12 crystals), and static ones over 40 were from 6 to 130% too high, the largest worst (8, mostly measured at room temperature)."}, "notes": ["The indices and the reflectance, at normal incidence, hold well below the gap and above the vibrations, and the polarisability is by Clausius and Mossotti's relation.", "Tensors have x along a and y in the plane of a and b, and a Born tensor is that of the atom at its site's listed position, with a row for each direction of the field.", "The listed frequencies are harmonic, at Γ and transverse, with each degenerate set given once. Stability away from Γ wasn't calculated.", "The remaining notes are on the crystal's structure and ground state.", "The gap in r²SCAN is typically 20 to 30% too narrow, by our tests."], "caution": "Some of these results are doubtful; see the notes after them.", "structure": {"cell": {"a": 7.591}, "sites": [["Sr", "8c", 0.25, 0.25, 0.25], ["Al", "4a", 0, 0, 0], ["V", "4b", 0.5, 0.5, 0.5], ["O", "24e", 0.252, 0, 0]], "relaxed_in": "r²SCAN", "starting_structure": "a calculated one from the Open Quantum Materials Database"}, "values": {"static_permittivity": 40.5, "electronic_permittivity": 5.55, "ionic_permittivity": 35.0, "refractive_index": 2.36, "principal_refractive_indices": [2.357, 2.357, 2.357], "birefringence": 0.0, "reflectance_below_the_gap": 0.163, "electronic_polarisability_Å3_per_formula_unit": 15.7, "static_permittivity_tensor": [[40.5, 0, 0], [0, 40.5, 0], [0, 0, 40.5]], "electronic_permittivity_tensor": [[5.55, 0, 0], [0, 5.55, 0], [0, 0, 5.55]], "born_charges_e": [{"site": "Sr", "mean": 2.55}, {"site": "Al", "mean": 4.67}, {"site": "V", "mean": 6.85}, {"site": "O", "mean": -2.77, "tensor": [[-4.3, 0, 0], [0, -2.0, 0], [0, 0, -2.0]]}], "infrared_active_frequencies_cm-1": [185, 273, 460, 605], "permittivity_that_each_adds": [11.6, 22.6, 0.01, 0.7], "other_optical_frequencies_cm-1": [131, 161, 313, 428, 493, 813], "highest_polar_longitudinal_frequency_cm-1": 748}, "ground_state": {"method": "r²SCAN", "program": "dft", "energy_above_hull_meV_per_atom": 78, "magnetic_order": "none"}, "notes_on_the_results": {"notes": ["The k-mesh may be coarse for the vibrations. It wasn't refined further, since a small error in their forces would change the static permittivity by under 4%.", "Of the 35.0 that the ions add to the mean permittivity, 22.6 comes from the vibration at 273 cm⁻¹ (kinetic energy 38% V, 30% O and 29% Al) and 11.6 from that at 185 cm⁻¹ (48% Sr and 42% O). The polar vibrations' mean frequency, weighted by what each adds and taken over inverse squares, is 232 cm⁻¹.", "The lowest optical vibration's kinetic energy is 100% O, and the highest one's 100% O.", "The structure's symmetry forbids piezoelectricity."]}, "run_times": {"this_property": ["r²SCAN DFPT Γ-point phonons, permittivity and Born charges with their ground state (10 atoms, 5×5×5 k-mesh, further k-points of its own for the field's response): 48 s on 4 vCPUs (Intel Xeon)."]}}